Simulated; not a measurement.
{"series": "Mean threshold displacement energies in the rock salt structure", "what_changes": "the crystal and the struck atom", "about": "These values are gathered from the members' own records, and the series may have further members that aren't given here. A pair of members is compared in the methods that have both. The methods disagree on it if two put it in opposite orders, each by more than any stated margin, and it's otherwise too close to tell if one is within that margin. Signs are counted likewise. A percentage is null where the mean size is within the margin. Agreement between methods doesn't show that they're right.", "quantities": [{"quantity": "the mean over random directions of the threshold for any lasting damage, in eV", "methods_and_checks": ["Molecular dynamics in r²SCAN, in VASP, from rest, in cells of about 140 to 200 atoms. The damage may be among any of the crystal's elements, and not only the struck one. In oxides this method missed its check against measurements. It sets r²SCAN's least threshold for a vacancy and an interstitial, over 10 to 16 directions, against one study's least threshold for each atom, as measured by irradiation with electrons: Al in Al2O3, 16.4 against 18 eV (−9%, Radiation Effects 74, 181 (1983)); O in Al2O3, 21.6 against 76 eV (−72%, Radiation Effects 74, 181 (1983)); O in MgO, 19.7 against 49 eV (−60%, J. Chem. Phys. 90, 807 (1989)). Other measurements for O in Al2O3 run from 40 to 90 eV. The median error is 60%, against a pass mark of 25%. Of the 3 pairs whose measured values differ by a factor of 1.5 or more, 3 are in the right order, against a mark of 80%, and the error in their log ratios is 81% of those ratios' size, against a mark of 50%. That is 3 of the 6 atoms that were planned, and the rest were left out for their cost and their little use in chips. Our damage may be among any element and has to last only a picosecond or less, whereas a measurement is put down to one element, and sees only defects that last far longer. The cause of the miss isn't known. These lowest pairs were each run for 0.5 ps at about 280 K and at 890 K. That of O in Al2O3 healed in one of its two runs, but the next lowest, at 23.7 eV, lasted, as did the other two."], "members": [{"member": "Mg, bonded to 6 O, in MgO (rock salt structure)", "note": "It's the mean of only 6 directions, with a standard error of 11%. In 1 of its 6 directions, the kick empties a site of another element, and none of Mg.", "r²SCAN": 68.1}, {"member": "O, bonded to 6 Mg, in MgO (rock salt structure)", "note": "It's the mean of only 6 directions, with a standard error of 19%.", "r²SCAN": 40.2}]}, {"quantity": "the mean over random directions of the threshold for a vacancy and an interstitial, in eV", "methods_and_checks": ["Molecular dynamics in r²SCAN, in VASP, from rest, in cells of about 140 to 200 atoms. The damage may be among any of the crystal's elements, and not only the struck one. In oxides this method missed its check against measurements. It sets r²SCAN's least threshold for a vacancy and an interstitial, over 10 to 16 directions, against one study's least threshold for each atom, as measured by irradiation with electrons: Al in Al2O3, 16.4 against 18 eV (−9%, Radiation Effects 74, 181 (1983)); O in Al2O3, 21.6 against 76 eV (−72%, Radiation Effects 74, 181 (1983)); O in MgO, 19.7 against 49 eV (−60%, J. Chem. Phys. 90, 807 (1989)). Other measurements for O in Al2O3 run from 40 to 90 eV. The median error is 60%, against a pass mark of 25%. Of the 3 pairs whose measured values differ by a factor of 1.5 or more, 3 are in the right order, against a mark of 80%, and the error in their log ratios is 81% of those ratios' size, against a mark of 50%. That is 3 of the 6 atoms that were planned, and the rest were left out for their cost and their little use in chips. Our damage may be among any element and has to last only a picosecond or less, whereas a measurement is put down to one element, and sees only defects that last far longer. The cause of the miss isn't known. These lowest pairs were each run for 0.5 ps at about 280 K and at 890 K. That of O in Al2O3 healed in one of its two runs, but the next lowest, at 23.7 eV, lasted, as did the other two."], "members": [{"member": "Mg, bonded to 6 O, in MgO (rock salt structure)", "note": "It's the mean of only 6 directions, with a standard error of 11%. In 1 of its 6 directions, the kick empties a site of another element, and none of Mg.", "r²SCAN": 68.1}, {"member": "O, bonded to 6 Mg, in MgO (rock salt structure)", "note": "It's the mean of only 6 directions, with a standard error of 19%.", "r²SCAN": 40.2}]}]}